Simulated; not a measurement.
{"formula": "HgCd(SCN)4", "space_group": "I-4", "property": "relaxed structure and formation energy", "method": {"name": "r²SCAN", "program": "dft", "known_error": "On compounds other than oxides and halides in our tests, it missed measured formation enthalpies by 0.06 eV per atom and volumes by 1.6% on average. Its competing phases and elements may have used any of our builds. Put on one zero, their energies agreed within 0.13 meV per atom in nine of ten, but about one magnetic run in fifty ended in another state."}, "notes": ["A learned potential took the relaxation's first steps, and DFT finished it. No distortion of lower symmetry was looked for, except any that an order of spins or orbitals brings, so the crystal may be unstable against one.", "The values with spin–orbit coupling rest on a further run, with no atom moved. All the others leave it out.", "The hull is built from a list of measured and predicted phases of these elements, in the same method. Most of those were relaxed by a learned potential and then loosely by DFT, which in a few left the potential's cell as it was.", "Our list of phases has no other structure of this formula, so none was compared.", "The gap in r²SCAN is typically 20 to 30% too narrow, by our tests."], "structure": {"cell": {"a": 11.626, "c": 4.241}, "sites": [["Hg", "2a", 0, 0, 0], ["Cd", "2c", 0, 0.5, 0.25], ["C", "8g", 0.0826, 0.2635, 0.8651], ["N", "8g", 0.0509, 0.3489, 0.98], ["S", "8g", 0.1292, 0.1457, 0.6967]], "relaxed_in": "r²SCAN", "before_relaxation": {"source": "a calculated one from the Materials Project", "space_group": "I-4", "cell": {"a": 11.72, "c": 4.529}, "sites": [["Hg", "2a", 0, 0, 0], ["Cd", "2c", 0, 0.5, 0.25], ["C", "8g", 0.0792, 0.2654, 0.8712], ["N", "8g", 0.0508, 0.3509, 0.9867], ["S", "8g", 0.1212, 0.1493, 0.7015]]}}, "values": {"formation_energy_eV_per_atom": 0.151, "energy_above_hull_meV_per_atom": 306, "cohesive_energy_eV_per_atom": 4.35, "band_gap_eV": 2.85, "gap_is_direct": false, "least_direct_gap_eV": 2.92, "density_g_per_cm3": 3.16, "volume_Å3_per_atom": 20.47, "magnetic_order": "none", "formation_energy_with_spin_orbit_eV_per_atom": 0.151, "band_gap_with_spin_orbit_eV": 2.84, "least_direct_gap_with_spin_orbit_eV": 2.92, "dimensions_of_bonding": 3, "is_polar": false, "nearest_neighbours_Å": {"C–N": 1.17, "C–S": 1.64, "Cd–N": 2.18, "Hg–S": 2.6}, "neighbours": {"Hg": "4 S at 2.60 Å [HgS₄ tetrahedron, angles 104 to 121°]", "Cd": "4 N at 2.18 Å [CdN₄ tetrahedron, angles 106 to 117°]", "C": "1 N at 1.17 Å and 1 S at 1.64 Å (N–C–S 178°)", "N": "1 C at 1.17 Å and 1 Cd at 2.18 Å (C–N–Cd 173°)", "S": "1 C at 1.64 Å and 1 Hg at 2.60 Å (C–S–Hg 98°)"}, "lowest_mixture_of_other_formulas": [{"formula": "N2", "space_group": "Pa-3", "share_of_atoms": 0.286, "formation_energy_eV_per_atom": -0.016, "structure_is_from": "the Materials Project"}, {"formula": "C", "share_of_atoms": 0.286}, {"formula": "CdS", "space_group": "P6_3mc", "share_of_atoms": 0.143, "formation_energy_eV_per_atom": -0.81, "structure_is_from": "the Materials Project"}, {"formula": "HgS", "space_group": "P3_221", "share_of_atoms": 0.143, "formation_energy_eV_per_atom": -0.24, "structure_is_from": "the Materials Project"}, {"formula": "S", "share_of_atoms": 0.143}], "energy_above_that_mixture_meV_per_atom": 306}, "measured": ["Measured: band gap 3.27 eV.", "Measured: density 3.254 g/cm³ (tetragonal, X-ray density).", "Measured: density 3.25 g/cm³ (calculated from X-ray cell)."], "notes_on_the_results": {"notes": ["The formation energy is relative to solid Hg, hcp Cd, graphite, N₂ molecules and orthorhombic S₈.", "No moments survive from a start with parallel spins.", "The band gap is indirect, from a point near k = (0.06, 0.06, 0.3) to Γ. The least direct gap lies at Γ. Here k is in the reciprocal axes of the conventional cell."]}, "run_times": {"relaxation_and_ground_state": ["r²SCAN single point, 3 runs (14 atoms): from 8 s (24 k-points) to 16 s (48 k-points, spin-polarised) on 4 vCPUs (AMD EPYC), summing to 38 s.", "r²SCAN relaxation (14 atoms, 48 k-points, 8 steps): 21 s on 4 vCPUs (AMD EPYC).", "r²SCAN single point with band energies, 2 runs (14 atoms, 48 k-points): 20 s (bands at 29 k-points) and 24 s (bands at 48 k-points) on 4 vCPUs (AMD EPYC).", "r²SCAN+SOC single point with band energies (14 atoms, 24 k-points, bands at 11 k-points): 15 s on 16 vCPUs (AMD EPYC).", "Together these used 11 vCPU-minutes."]}}